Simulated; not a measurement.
{"formula": "Na3LiZnTeO6", "space_group": "C2", "property": "refractive index and optical absorption", "method": {"name": "r²SCAN by independent particles, moved to HSE06's gap, without excitons, local fields, phonons or spin–orbit coupling", "program": "dft", "known_error": "In our tests on 54 crystals with direct gaps over 1.2 eV, it missed the refractive index measured below the gap by 3% on average, while Abbe numbers were about a quarter too high, and absorption near the edge was often only half the measured."}, "notes": ["If p, d or f levels of Te form a band edge, spin–orbit coupling mixes them, which can brighten a weak or forbidden transition, though not one that parity forbids, and can shrink the spread between polarisations.", "The remaining notes are on the crystal's structure and ground state.", "The gap in r²SCAN is typically 20 to 30% too narrow, by our tests."], "values": {"refractive_index_at_long_wavelengths": 1.75, "electronic_permittivity": 3.06, "refractive_index_at_589_nm": 1.77, "refractive_index_at_589_nm_by_polarisation": {"perpendicular to the ab plane": 1.74, "along b": 1.79, "along a": 1.79}, "birefringence_at_long_wavelengths": 0.045, "birefringence_at_589_nm": 0.049, "abbe_number": 45, "onset_of_direct_absorption_at_1_per_μm_eV": 5.14, "onset_above_band_gap_eV": 0.84, "onset_of_direct_absorption_at_10_per_μm_eV": 5.52, "direct_absorption_at_589_nm_per_μm": 0, "efficiency_of_an_ideal_solar_cell_0.5_μm_thick_by_direct_absorption_percent": 0.0}, "structure": {"cell": {"a": 5.335, "b": 9.2, "c": 5.606, "beta": 108.7}, "sites": [["Na", "2a", 0, 0, 0], ["Na", "2a", 0, 0.3184, 0], ["Na", "2a", 0, 0.6713, 0], ["Li", "2b", 0, 0.1623, 0.5], ["Zn", "2b", 0, 0.8309, 0.5], ["Te", "2b", 0, 0.4961, 0.5], ["O", "4c", 0.2149, 0.6501, 0.706], ["O", "4c", 0.2253, 0.3463, 0.7072], ["O", "4c", 0.2331, 0.4929, 0.2955]], "relaxed_in": "r²SCAN", "starting_structure": "a calculated one from the Open Quantum Materials Database"}, "ground_state": {"method": "r²SCAN", "program": "dft", "energy_above_hull_meV_per_atom": 0, "magnetic_order": "none"}, "notes_on_the_results": {"notes": ["Every transition is moved up by 1.21 eV, which makes the least direct gap 4.38 eV, as in HSE06. The band gap in HSE06 is 4.30 eV, and without phonons nothing is absorbed between the two.", "The transition across r²SCAN's least direct gap, at Γ, is weak: its Kane energy 2|p|²/m is 0.03 eV, as a mean over polarisations. The first transition at that point whose mean Kane energy is 1 eV or more lies 0.85 eV higher.", "Direct absorption that is under 1 per μm, but can still matter in a thick piece, begins at the least direct gap of 4.38 eV.", "Some polarisation reaches 1 per μm at 4.99 eV, and at 5.23 eV all of them do, a spread of 0.24 eV. The first polarisation lies along a and the last at 3° from c, 77° apart.", "Up to 11 eV, the mean ε₂, smoothed by 0.1 eV, has peaks of 1.4 at 6.6 eV, 1.5 at 8.3 eV and 4.4 at 9.8 eV.", "The onsets share the error of HSE06's gap. In our tests on crystals other than halides to which it gave 4 to 6 eV, HSE06 missed 14 measured band gaps by 0.4 eV on average, nearly always too narrow, and 28 edges of absorption by as much, either way."]}, "run_times": {"this_property": ["HSE06 single point with band energies (12 atoms, 36 k-points, bands at 5 k-points): 14 s on 16 vCPUs (Intel Xeon).", "r²SCAN single point with independent-particle optics (12 atoms, 135 k-points, 79 bands, k·p interpolation between the k-points): 71 s on 4 vCPUs (Intel Xeon).", "r²SCAN single point with independent-particle optics (12 atoms, 135 k-points, 1 k-point for the optics, 18 empty bands): 31 s on 4 vCPUs (Intel Xeon).", "Together these used 11 vCPU-minutes."]}}